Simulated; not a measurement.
{"series": "interstitial O in a stack of SiO₂ on Si(001) (model 2), by its depth at interface 1, Si(001) under SiO₂", "what_changes": "its depth, and with it the local bonds and strain, and the potential of any built-in field, which in a glass is an accident of this small cell", "about": "These values are gathered from the members' own records, and the series may have further members that aren't given here. A pair of members is compared in the methods that have both. The methods disagree on it if two put it in opposite orders, each by more than any stated margin, and it's otherwise too close to tell if one is within that margin. Signs are counted likewise. A percentage is null where the mean size is within the margin. Agreement between methods doesn't show that they're right.", "quantities": [{"quantity": "the formation energy of charge 0, in eV, with atoms exchanged with their elements", "methods_and_checks": ["Plane-wave PAW DFT, with waves that fade out about a cutoff of 510 eV and end at 561, the one k-point (¼, ¼, ¼) and 0.01 eV of Gaussian smearing. The meta-GGA r²SCAN and the screened hybrid HSE06 each relaxed all the atoms, at a fixed lattice. Each cell is a periodic stack of 200 to 350 atoms or so, and a charge's images are corrected for in a model of layered dielectrics. Each charge has the lowest form that a search found near that site with the charge kept at the defect. Where a level lies outside the stack's gap, one of its charges is only metastable, and may lie several eV over a form that gives its carrier to the bands. A layer's band edges are calculated apart, in the same functional on a k-mesh, and lined up by the potential at its inner atoms. They are the bulk material's, and lack a thin layer's confinement, though a monolayer's are those of the lone sheet. A crystal's have r²SCAN's shift from spin–orbit coupling, which nothing else has, and a glass's lie in the tails of its bands. Against 10 measured levels of dangling bonds at Si and SiC under SiO₂, HSE06 was 0.58 eV off on average (28% of the gap). That failed our check, as it did no better between like cases than predicting no change. On Si its +1/0 levels were on average 0.31 eV too low (28%), and its 0/−1 levels 0.13 eV too high (12%). On SiC those of a C adatom over a second-layer C, which may not be the measured centre, were 2.01 eV too high (62%). Against 46 measured levels of main-group defects in bulk crystals, placed in the middle of such stacks' channels, HSE06 gave a value for 43, and was 0.13 eV off on average (7% of the gap). That missed our marks, but beat predicting no change between like cases. Against 24 measured levels of transition metals placed likewise, HSE06 was 0.18 eV off on average (13% of the gap). That passed our check. Against 9 measured levels in insulators, which are less surely assigned, HSE06 gave a value for 7, and was 0.54 eV off on average (8% of the insulator's calculated gap), mostly too low. That missed our marks, but beat predicting no change between like cases. Against 36 measured valence offsets at insulators, HSE06 was 0.73 eV off on average (36% of their size), mostly too low. That missed our marks, but beat predicting no change between like cases. HSE06's isotropic hyperfine couplings were a median of 22% from 9 measured ones. That missed our marks, but beat predicting no change between like cases."], "members": [{"member": "8.2 Å into the Si from interface 2, Si(001) under SiO₂ (started beside Si74)", "HSE06": -2.72, "HISS": -2.97, "r²SCAN": -2.89}, {"member": "2.4 Å into the Si from interface 1, Si(001) under SiO₂ (started beside Si114)", "HSE06": -2.88, "HISS": -3.16, "r²SCAN": -3.04}, {"member": "1.5 Å into the Si from interface 1, Si(001) under SiO₂ (started beside O238)", "HSE06": -4.54, "HISS": -4.9, "r²SCAN": -4.71}, {"member": "1.5 Å into the Si from interface 1, Si(001) under SiO₂ (started beside O183)", "HSE06": -4.54, "HISS": -4.9, "r²SCAN": -4.71}, {"member": "0.1 Å into the Si from interface 1, Si(001) under SiO₂ (started beside Si122)", "HSE06": -3.81, "HISS": -4.08, "r²SCAN": -4.0}, {"member": "0.0 Å into the Si from interface 1, Si(001) under SiO₂ (started beside O191)", "note": "In HSE06's charge 0 the added atom has displaced one of the stack's own, which leaves O191 as the interstitial. ", "HSE06": -4.45, "HISS": -4.83, "r²SCAN": -4.59}, {"member": "5.7 Å into the amorphous SiO₂ from interface 2, Si(001) under SiO₂ (started beside O216)", "note": "Its own record counts from the other face of Si, whose edge differs by -0.04 eV in HSE06.", "HSE06": 1.61, "HISS": 1.58, "r²SCAN": 1.58}], "agreement": {"margin": 0.05, "all methods": {"on_each_member's_sign": {"agree": 7, "disagree": 0}, "on_each_pair's_order": {"agree": 20, "disagree": 0, "too_close_to_tell": 1}}, "HISS against HSE06": {"on_each_member's_sign": {"agree": 7, "disagree": 0}, "on_each_pair's_order": {"agree": 20, "disagree": 0, "too_close_to_tell": 1}, "mean_difference": -0.276, "mean_absolute_difference_as_percent_of_the_mean_size": 7.9, "mean_absolute_difference_in_changes_between_members_as_percent_of_their_mean_size": 5.7}, "r²SCAN against HSE06": {"on_each_member's_sign": {"agree": 7, "disagree": 0}, "on_each_pair's_order": {"agree": 20, "disagree": 0, "too_close_to_tell": 1}, "mean_difference": -0.147, "mean_absolute_difference_as_percent_of_the_mean_size": 4.2, "mean_absolute_difference_in_changes_between_members_as_percent_of_their_mean_size": 2.3}}}]}